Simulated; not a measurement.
{"formula": "Mn2CrSe4", "space_group": "P-1", "property": "plasma frequency and Fermi velocity", "method": {"name": "r²SCAN", "program": "The DFT code and BoltzTraP2 26.3.1", "known_error": "In our tests on 28 metals, its plasma frequencies missed the measured ones by 13% in the median and were mostly too high, most of all in the magnets Fe and FeSn, at 1.7 and 2.6 times the measured."}, "notes": ["BoltzTraP2 interpolated the bands from 8614 irreducible k-points. The sums over the Fermi surface are at 300 K, without spin–orbit coupling. The plasma frequency is Drude's, unscreened. All electrons are taken to have one mean free path λ, which isn't calculated. Correlations that make electrons heavier are left out.", "These are the figures of the magnetic order that is given, and can change much with that order.", "The remaining notes are on the crystal's structure and ground state.", "Without a U, r²SCAN can turn an insulating sulfide or selenide with moments into a metal, as r²SCAN did GaV₄S₈ in our tests, though most such metals had no gap in HSE06 either.", "r²SCAN can give a metal moments that are too large, or that the real one lacks, and can choose the wrong order."], "caution": "Some of these results are doubtful; see the notes after them.", "values": {"plasma_frequency_eV": 1.26, "rms_fermi_velocity_1e5_m_per_s": 2.79, "resistivity_times_mean_free_path_1e-16_ohm_m2": 91.9, "lowest_plasma_frequency_eV": 0.68, "highest_plasma_frequency_eV": 1.74, "resistivity_times_mean_free_path_along_best_axis_1e-16_ohm_m2": 49.1, "resistivity_times_mean_free_path_along_worst_axis_1e-16_ohm_m2": 241}, "structure": {"cell": {"a": 3.763, "b": 6.455, "c": 6.724, "alpha": 63.99, "beta": 74.96, "gamma": 86.47}, "sites": [["Mn", "2i", 0.2938, 0.302, 0.46], ["Cr", "1a", 0, 0, 0], ["Se", "2i", 0.1045, 0.4341, 0.776], ["Se", "2i", 0.3794, 0.0244, 0.263]], "relaxed_in": "r²SCAN", "starting_structure": "a calculated one from the Alexandria database"}, "ground_state": {"method": "r²SCAN", "program": "dft", "energy_above_hull_meV_per_atom": 58, "magnetic_order": "antiferromagnetic", "kind_of_order_is_decided_in_this_method": false}, "notes_on_the_results": {"notes": ["The plasma frequency is 1.74 eV at 10° from [1−1−1], 1.12 at 14° from [1−11] and 0.68 at 28° from [11−1], with a root mean square of 1.26. On their own k-mesh, these sums have 0.16 states per eV and atom at the Fermi level.", "The resistivity times λ is 49.1 × 10⁻¹⁶ Ω m² at 10° from [1−1−1], 123 at 13° from [1−11] and 241 at 27° from [11−1], with a harmonic mean of 91.9.", "In this method it has few carriers, whose number rests on a slight overlap of the bands, so these figures are only rough.", "The remaining notes are on the crystal's structure and ground state.", "The crystal's relaxation began in space group C2/m with 7 atoms in the primitive cell, and didn't keep that symmetry.", "Another structure of this formula, one built by analogy with a form of Mn₂CrO₄, in space group Imma, lies 38 meV per atom below the crystal.", "The magnetic order is undecided, since the lowest states are too close to rank with confidence.", "Against the structure on which the magnetic orders were first compared, the lowest one's relaxation strains the crystal by up to 4.4% and shifts atoms by up to 0.11 Å."]}, "run_times": {"this_property": ["r²SCAN single point with band energies, 29 runs (14 atoms, 336 k-points, spin-polarised): from 57 s to 2.1 min (both of those: bands at 574 k-points) on 16 vCPUs (AMD EPYC), summing to 43 min.", "BoltzTraP2, band interpolation and Boltzmann transport, 4 runs (14 atoms): from 2 s (8 bands, 148 irreducible k-points) to 50 s (10 bands, 2,993 irreducible k-points) on 4 vCPUs (AMD EPYC), summing to 60 s.", "BoltzTraP2, band interpolation and Boltzmann transport (14 atoms, 10 bands, 8,614 irreducible k-points): 4.3 min on 32 vCPUs (AMD EPYC).", "Together these used 14 vCPU-hours."]}}